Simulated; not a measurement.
{"formula": "AgCd2GaSe4", "space_group": "I-42m", "property": "phonon-limited carrier mobility", "of": {"carriers": "holes"}, "method": {"name": "An attempt at the iterated Boltzmann equation with all phonons and electron–phonon matrix elements in PBEsol at the structure given, dipoles and quadrupoles included, on bands that our own script fitted to HSE06's, with spin–orbit coupling in the bands but not in the permittivities", "program": "ABINIT 10.8.3, and our DFT code for HSE06's bands"}, "notes": ["The remaining notes are on the crystal's structure and ground state.", "r²SCAN+rVV10 puts Cu's and Ag's filled d levels too high, so such a compound's gap is typically 0.6 to 1.1 eV too narrow, and can close."], "caution": "Some of these results are doubtful; see the notes after them.", "values": {"drift_mobility_300K_cm2_per_V_s": null}, "structure": {"cell": {"a": 6.056, "c": 11.52}, "sites": [["Ag", "2a", 0, 0, 0], ["Cd", "4d", 0, 0.5, 0.25], ["Ga", "2b", 0, 0, 0.5], ["Se", "8i", 0.2333, 0.2333, 0.383]], "relaxed_in": "r²SCAN+rVV10", "starting_structure": "a calculated one from the Alexandria database"}, "ground_state": {"method": "r²SCAN+rVV10", "program": "our DFT code", "energy_above_hull_meV_per_atom": 2, "magnetic_order": "none"}, "notes_on_the_results": {"notes": ["No value is given, since our fit of PBEsol's bands to HSE06's misses some of HSE06's levels near the edge by too much. The valleys that are named are PBEsol's, so their places and number may be wrong, above all if it inverts the bands.", "The run's numbers follow all the same, and may be far off. Its mobility at 300 K came out at 63 cm²/(V s) as a mean over directions, with 47 in the basal plane and 96 along c.", "The holes lie in one valley at Γ. The band's next maximum is 0.34 eV further from the gap, in four valleys near k = (0.52, 0, 0) in the cell's reciprocal vectors. The valleys' places and number are PBEsol's.", "Averaged over the holes at 300 K, their conductivity mass is 0.80 mₑ as a mean over directions and their density-of-states mass 0.83 mₑ. The mobility and that conductivity mass imply that they lose their momentum every 29 fs.", "With PBEsol's gap widened by 1.10 eV, and without spin–orbit coupling, the electronic permittivity is 6.8 and the static one 10.0 as a mean over directions. The difference between their inverses, 0.048, and the polar phonons' energy set how strongly those of long wavelength scatter. The highest phonon has 32 meV. At shorter wavelengths the scattering keeps more of PBEsol's own screening.", "With a third as many wavevectors for the carriers, the mobility is 9% higher, so a finer mesh would probably lower it further.", "PBEsol's direct gap at the edge is only 0.27 eV, so it mixes the valence and conduction states too much, which tends to make the mobility too high."], "on_the_method": {"known_error": "It leaves out defects, dopants, polarons and two-phonon scattering, and our tests, in which ten mobilities came out 0.7 to 3.2 times those measured, had no run that failed a check, as this one did."}}, "run_times": {"this_property": ["ABINIT, PBEsol search for band valleys with its ground state (8 atoms, bands with spin–orbit coupling): 74 min on 32 vCPUs (Intel Xeon).", "ABINIT, PBEsol DFPT electron–phonon coupling with its ground state and iterative Boltzmann mobilities (8 atoms, 3×3×3 q-mesh, k-meshes up to 24×24×24 near the band edge, bands with spin–orbit coupling): 5.5 h on 60 vCPUs (AMD EPYC)."]}}